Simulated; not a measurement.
{"formula": "CaY2S4", "space_group": "Pnma", "property": "surface energy and band edges", "of": {"face": "(1 0 1)", "termination": "S, with Y at 0.29 Å, Ca at 0.38 Å, S at 1.00 Å and S at 2.17 Å beneath it as cut"}, "method": {"name": "r²SCAN on a slab", "program": "dft"}, "notes": ["The cut isn't flat, but goes round some atoms.", "The cut breaks 13.9 Ca–S (2.88 to 2.93 Å) and 2.8 Y–S (2.78 Å) bonds per nm², for the two new faces together.", "The slab is bare and stoichiometric. A learned potential (PET-OMat) chose its cut and starting positions, from which r²SCAN relaxed it, with its middle held.", "The remaining notes are on the crystal's structure and ground state.", "The gap in r²SCAN is typically 20 to 30% too narrow, by our tests."], "caution": "Some of these results are doubtful; see the notes after them.", "structure": {"cell": {"a": 12.997, "b": 3.898, "c": 13.133}, "sites": [["Ca", "4c", 0.1298, 0.25, 0.0819], ["Y", "4c", 0.3541, 0.25, 0.2967], ["Y", "4c", 0.3917, 0.25, 0.9168], ["S", "4c", 0.0288, 0.25, 0.8824], ["S", "4c", 0.2442, 0.25, 0.4744], ["S", "4c", 0.2821, 0.25, 0.737], ["S", "4c", 0.4672, 0.25, 0.1173]], "relaxed_in": "r²SCAN", "starting_structure": "a calculated one from the Materials Project", "slab": {"atoms": 56, "thickness_A": 18.5, "surface_cell": {"a": 3.9, "b": 18.48, "gamma": 90.0}}}, "values": {"surface_energy_J_per_m2": null, "ionisation_energy_eV": null, "electron_affinity_eV": null}, "ground_state": {"method": "r²SCAN", "program": "dft", "energy_above_hull_meV_per_atom": 0, "magnetic_order": "none"}, "notes_on_the_results": {"notes": ["More than 3.5 Å below the face, neighbouring atoms move 0.6 Å against each other as the slab relaxes, so it may no longer be a piece of this crystal. So its figures are unreliable, and none is given as a value.", "The remaining notes are on the crystal's structure and ground state.", "Learned potentials relaxed some other structures of this formula and put them higher, and DFT didn't calculate them, so one may still be lower."], "on_the_method": {"known_error": "None applies, since it gives no value."}}, "run_times": {"this_property": ["The learned potential PET-OMat, first guess at the structure, which DFT may not use (28 atoms): 10 s on 4 vCPUs (AMD EPYC).", "The learned potential PET-OMat, screening and relaxations of candidate slabs, 4 runs: from 44 s (at most 128 atoms, 1 face) to 4.9 min (at most 128 atoms, 12 faces) on 16 vCPUs, summing to 10 min.", "r²SCAN relaxation in a fixed cell (28 atoms, 10 k-points, cell with vacuum, 4 steps): 16 s on 16 vCPUs (AMD EPYC).", "r²SCAN single point, 2 runs (28 atoms): 32 s (12 k-points, cell with vacuum) and 39 s (24 k-points) on 4 vCPUs.", "r²SCAN relaxation in a fixed cell, 4 runs (cell with vacuum): from 21 s (56 atoms, 10 k-points, 7 steps) to 2.9 min (56 atoms, 10 k-points, 6 steps) on 16 vCPUs, summing to 4.2 min.", "r²SCAN single point, 4 runs (12 k-points, cell with vacuum): from 15 s (28 atoms) to 34 s (56 atoms) on 16 vCPUs, summing to 93 s.", "r²SCAN single point, 4 runs (28 atoms): from 13 s (4 k-points, cell with vacuum) to 27 s (36 k-points) on 4 vCPUs (AMD EPYC), summing to 80 s.", "r²SCAN single point with band energies, 2 runs (56 atoms, 12 k-points, bands at 21 k-points, cell with vacuum): 42 to 85 s each on 16 vCPUs.", "r²SCAN single point with band energies, 2 runs (28 atoms, bands at 1 k-point): 14 s (12 k-points) and 17 s (24 k-points) on 4 vCPUs (AMD EPYC).", "HSE06 single point (28 atoms, 24 k-points): 29 s on 32 vCPUs (AMD EPYC).", "HSE06 single point, 2 runs (28 atoms, 4 k-points, cell with vacuum): 22 to 43 s each on 16 vCPUs.", "Together these used 5.7 vCPU-hours.", "These runs were for 3 cuts of its faces together."]}}